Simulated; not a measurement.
{"formula": "Sr3GaAl3", "space_group": "C2/m", "property": "plasma frequency and Fermi velocity", "method": {"name": "r²SCAN", "program": "The DFT code and BoltzTraP2 26.3.1", "known_error": "In our tests on 28 metals, its plasma frequencies missed the measured ones by 13% in the median and were mostly too high, most of all in the magnets Fe and FeSn, at 1.7 and 2.6 times the measured."}, "notes": ["BoltzTraP2 interpolated the bands from 1101 irreducible k-points. The sums over the Fermi surface are at 300 K, without spin–orbit coupling. The plasma frequency is Drude's, unscreened. All electrons are taken to have one mean free path λ, which isn't calculated. Correlations that make electrons heavier are left out."], "structure": {"cell": {"a": 12.368, "b": 4.396, "c": 15.952, "beta": 108.75}, "sites": [["Sr", "4i", 0.0126, 0, 0.3876], ["Sr", "4i", 0.1162, 0, 0.9228], ["Sr", "4i", 0.2424, 0, 0.234], ["Ga", "4i", 0.2851, 0, 0.6201], ["Al", "4i", 0.3119, 0, 0.462], ["Al", "4i", 0.4074, 0, 0.9226], ["Al", "4i", 0.4654, 0, 0.769]], "relaxed_in": "r²SCAN", "starting_structure": "a calculated one from the Alexandria database"}, "values": {"plasma_frequency_eV": 2.92, "rms_fermi_velocity_1e5_m_per_s": 4.8, "resistivity_times_mean_free_path_1e-16_ohm_m2": 30.0, "lowest_plasma_frequency_eV": 1.43, "highest_plasma_frequency_eV": 4.36, "resistivity_times_mean_free_path_along_best_axis_1e-16_ohm_m2": 14.2, "resistivity_times_mean_free_path_along_worst_axis_1e-16_ohm_m2": 97.6}, "ground_state": {"method": "r²SCAN", "program": "dft", "energy_above_hull_meV_per_atom": 53, "magnetic_order": "none"}, "notes_on_the_results": {"notes": ["The plasma frequency is 4.36 eV along b, 2.12 at 4° from a and 1.43 at 4° from the normal to the ab plane, with a root mean square of 2.92. On their own k-mesh, these sums have 0.41 states per eV and atom at the Fermi level.", "The resistivity times λ is 14.2 × 10⁻¹⁶ Ω m² along b, 51.2 along a and 97.6 normal to the ab plane, with a harmonic mean of 30.0."]}, "run_times": {"this_property": ["r²SCAN single point with band energies, 7 runs (14 atoms, 120 k-points): from 15 s (bands at 64 k-points) to 65 s (bands at 1,101 k-points) on 16 vCPUs (Intel Xeon), summing to 4.3 min.", "BoltzTraP2, band interpolation and Boltzmann transport, 4 runs (14 atoms): from 3 s (8 bands, 64 irreducible k-points) to 11 s (9 bands, 1,101 irreducible k-points) on 4 vCPUs (Intel Xeon), summing to 24 s.", "Together these used 71 vCPU-minutes."]}}